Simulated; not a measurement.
{"material": "amorphous SiO₂/largely crystalline HfO₂ with an oxide layer of 75% Gd and 25% Mg", "family": "dipole layers between amorphous silica and largely crystalline hafnia", "design": {"dopant": "Gd", "codopant": "Mg", "share": 25}, "added_cations_1e14_per_cm2": {"Gd": 5.44, "Mg": 1.81}, "method": "Learned potentials made this structure. NEP89 quenched the two films, and PET-MAD relaxed them, and then, with every mass set to 25 u, melted the middle of the stack at 5000 K, held it at 3200 K for 4.5 ps, cooled it to 1400 K in 9 ps and then to 100 K, and relaxed it. r²SCAN in VASP at 420 eV (PAW, Γ point, dipole correction) then relaxed it for up to 12 steps, towards 0.12 eV/Å. Atoms tagged 0 stayed where the potentials put them, and those tagged 2 moved as one body. A threshold shift is the vacuum step of a blank, which is the same stack with a layer of HfO₂, less this stack's. The learned potential is poor for open 4f shells, so it melted Y in place of Gd, and only the DFT relaxation tells the two apart. There Gd is trivalent, with its 4f electrons held in the core, so their levels are left out of the gap. Our DFT code has no PAW file of Eu, Gd or Yb with 4f in the core, so VASP calculated these cells. The undoped ones are our DFT code's.", "check_against_measurements": "This method missed its check: for six elements, differences between mean shifts were 0.32 V off, where 0.25 was allowed and predicting no change gives 0.44. That supports a large change's direction, and not its size. The other quantities are unchecked. Measured with Gd alone, in other stacks: about −0.35 V from a cap of unknown dose, though +0.11 V without the gate's silicon overlayer (Caraveo-Frescas et al., Applied Physics Letters, 2012).", "limits": "There is no silicon channel, gate metal or fixed charge, and the layer was put at the interface by hand. The potentials have no explicit long-range electrostatics. PET-MAD's energies favour large dipoles more than r²SCAN's do, so it probably exaggerates differences between layers. The slab's free faces can set its gap. The melt's height is fixed by an assumed volume for each oxide, which the added thickness mostly repeats.", "note": "This is one small glass. Its step scatters from glass to glass by 0.6 to 1.2 V, depending on the layer, so only the mean of many is a prediction. A state's shares are of its weight inside VASP's PAW spheres, and another division would give other shares.", "zero_of_the_shifts": "The blank only adds HfO₂ to HfO₂, which should shift nothing, yet its vacuum step lies 0.26 ± 0.05 V from that of the stack with no layer, for an unknown cause. So the zero of these shifts is unsure by about that much, and those from the blank were mostly more negative than the measured ones.", "threshold_shift_of_all_cells_V": {"mean": -0.456, "standard_error": 0.075, "cells": 126, "mean_from_the_stack_with_no_layer": -0.186}, "r2SCAN": {"vacuum_step_hafnia_less_silica_eV": -0.59, "slab_gap_eV": 4.458, "highest_filled_state_shares": {"Si": 0.0, "O": 0.95, "Hf": 0.05, "Gd": 0.01, "Mg": 0.0}, "lowest_empty_state_shares": {"Si": 0.0, "O": 0.17, "Hf": 0.74, "Gd": 0.08, "Mg": 0.0}, "threshold_shift_V": -0.677, "largest_force_left_eV_per_angstrom": 0.266, "dopants": {"Gd": {"effective_coordination_number": 4.72, "oxygen_bond_angstrom": 2.25, "share_of_its_oxygens_on_Si": 0.3, "share_of_its_oxygens_on_Hf": 0.7}, "Mg": {"effective_coordination_number": 4.03, "oxygen_bond_angstrom": 2.01, "share_of_its_oxygens_on_Si": 0.62, "share_of_its_oxygens_on_Hf": 0.38}}, "Si_O_Si_bridges": 44, "oxygens_on_one_Si": 8, "O_O_bonds": 0}, "structure_from_the_learned_potentials": {"cell_angstrom": [10.5, 10.5, 29.0], "elements": "Si O Si O O O O O O Si O O Si O O O Si O O O Si O O O Si O O O O O Si O Si Si Si Si Si Si O O O O O Si Si O O O Si O O Si O Si Si O O Si O Si O O O O Si O O O O O Si O O O O Hf O O O O Hf O O Hf O Hf Hf O O O O O Hf O Hf O Hf O Hf Hf Hf O Hf O Hf O Hf O Hf O O Hf O O Hf O Hf O O O O O O Hf Hf Hf Hf O O O O Hf O O O O O O O O O Hf O O O O O O Gd Gd O O Mg O Gd Mg Gd O O O O Gd Gd", "tags": "1101011001111011100000001111101011110001110010010010100110011011100100011222211212221212111121121112121222112221121122111211122112222222111122121111111111111111111", "positions_angstrom": [[9.624, 5.959, 10.816], [9.972, 0.829, 14.497], [9.562, 9.841, 6.501], [10.183, 9.242, 11.742], [8.583, 8.67, 5.893], [8.159, 2.051, 10.204], [2.4, 1.49, 14.26], [3.155, 3.699, 8.056], [9.185, 4.072, 5.796], [4.241, 4.742, 11.342], [3.468, 0.932, 9.507], [9.64, 8.726, 9.234], [0.304, 8.58, 10.341], [2.905, 9.26, 7.789], [4.026, 9.073, 10.439], [5.655, 2.577, 10.145], [3.041, 9.831, 9.348], [1.441, 1.63, 7.492], [7.373, 2.01, 5.976], [2.531, 6.176, 7.506], [7.741, 3.559, 6.427], [5.068, 5.57, 7.786], [2.299, 7.861, 5.565], [6.284, 1.317, 8.247], [8.576, 1.887, 11.769], [1.343, 2.906, 9.808], [0.436, 6.97, 10.603], [5.751, 4.936, 11.823], [4.349, 0.705, 11.89], [8.574, 0.166, 7.518], [8.525, 9.317, 12.084], [7.752, 3.458, 8.083], [4.249, 9.543, 12.032], [6.976, 2.45, 9.183], [4.285, 1.821, 10.677], [8.205, 7.992, 9.481], [7.122, 0.737, 6.991], [2.515, 6.272, 5.888], [0.587, 4.054, 7.512], [2.778, 9.09, 12.848], [3.636, 3.178, 11.321], [3.712, 5.434, 9.937], [2.121, 0.061, 5.588], [1.067, 1.28, 5.923], [1.971, 5.246, 13.172], [4.037, 5.784, 5.412], [10.129, 0.573, 5.588], [1.559, 9.509, 9.998], [3.575, 5.255, 8.34], [0.416, 9.106, 7.013], [9.859, 4.412, 10.418], [7.108, 8.424, 6.592], [10.264, 2.041, 11.727], [5.492, 5.781, 6.225], [1.964, 9.177, 6.463], [8.373, 8.564, 13.485], [5.432, 8.999, 12.903], [1.657, 3.068, 8.228], [7.347, 8.009, 8.151], [0.44, 3.39, 11.044], [7.666, 8.714, 10.835], [6.373, 9.893, 6.432], [3.379, 5.547, 12.478], [1.108, 4.254, 12.232], [2.264, 8.017, 14.071], [0.985, 2.749, 5.214], [1.237, 5.369, 5.34], [8.461, 6.435, 9.799], [6.233, 7.219, 5.959], [6.572, 4.59, 5.899], [0.334, 4.105, 5.911], [8.201, 0.384, 12.222], [3.976, 9.706, 19.884], [2.264, 8.191, 21.966], [0.501, 3.258, 23.781], [4.013, 7.077, 22.252], [5.759, 5.671, 21.767], [7.677, 9.568, 19.248], [3.965, 1.594, 20.143], [7.518, 0.451, 23.718], [3.926, 8.384, 18.422], [4.009, 3.262, 23.779], [0.508, 0.449, 23.724], [4.007, 1.826, 22.254], [8.006, 2.752, 16.209], [0.513, 7.074, 22.259], [9.184, 5.945, 19.536], [7.505, 3.26, 23.777], [7.456, 6.802, 20.148], [9.036, 9.427, 16.716], [8.912, 5.673, 15.064], [6.937, 4.937, 18.19], [9.256, 4.41, 23.354], [1.067, 8.828, 14.824], [5.816, 0.362, 19.494], [2.252, 0.414, 21.769], [9.178, 0.292, 19.691], [6.407, 4.591, 15.276], [8.845, 0.88, 16.007], [2.255, 4.409, 23.354], [2.192, 0.276, 19.534], [5.757, 2.942, 21.959], [8.205, 4.664, 16.599], [4.006, 5.701, 23.72], [0.503, 1.824, 22.252], [4.02, 8.51, 23.781], [7.475, 8.448, 17.461], [0.479, 6.629, 20.081], [5.758, 4.411, 23.348], [7.513, 8.51, 23.779], [5.764, 8.194, 21.957], [5.737, 5.807, 19.534], [9.48, 4.35, 18.384], [9.256, 5.67, 21.773], [2.363, 5.8, 19.625], [4.166, 4.624, 19.705], [9.266, 9.662, 23.35], [9.267, 8.192, 21.965], [0.349, 2.959, 16.332], [0.486, 1.668, 20.119], [9.013, 7.081, 17.9], [0.518, 8.507, 23.786], [0.386, 9.626, 19.359], [2.155, 2.868, 15.542], [0.352, 2.795, 18.308], [7.509, 1.826, 22.248], [5.766, 9.659, 23.349], [2.46, 9.604, 17.792], [5.62, 1.679, 17.978], [5.761, 0.417, 21.767], [7.504, 5.703, 23.726], [7.513, 7.077, 22.253], [4.01, 0.451, 23.722], [2.254, 2.938, 21.969], [9.262, 0.417, 21.762], [2.25, 5.666, 21.771], [2.153, 4.586, 14.606], [2.093, 1.664, 17.998], [4.026, 7.081, 20.115], [5.165, 6.795, 17.848], [0.507, 5.699, 23.731], [2.265, 9.66, 23.354], [7.497, 1.476, 20.164], [9.255, 2.944, 21.96], [5.632, 9.396, 17.915], [7.958, 2.941, 12.77], [3.969, 3.284, 16.304], [9.108, 6.071, 12.33], [0.619, 8.494, 17.467], [3.833, 2.936, 18.494], [3.455, 7.442, 14.943], [9.467, 1.271, 17.971], [9.716, 7.079, 13.933], [2.283, 7.025, 18.042], [7.407, 4.9, 13.225], [6.668, 9.164, 14.364], [5.02, 6.239, 15.778], [1.788, 4.172, 18.724], [6.616, 7.745, 15.758], [6.98, 0.374, 15.38], [1.307, 6.754, 13.428], [5.907, 2.247, 15.899], [1.012, 0.225, 13.325]]}, "structure_after_r2SCAN": {"cell_angstrom": [10.5, 10.5, 29.0], "elements": "Si O Si O O O O O O Si O O Si O O O Si O O O Si O O O Si O O O O O Si O Si Si Si Si Si Si O O O O O Si Si O O O Si O O Si O Si Si O O Si O Si O O O O Si O O O O O Si O O O O Hf O O O O Hf O O Hf O Hf Hf O O O O O Hf O Hf O Hf O Hf Hf Hf O Hf O Hf O Hf O Hf O O Hf O O Hf O Hf O O O O O O Hf Hf Hf Hf O O O O Hf O O O O O O O O O Hf O O O O O O Gd Gd O O Mg O Gd Mg Gd O O O O Gd Gd", "tags": "1101011001111011100000001111101011110001110010010010100110011011100100011222211212221212111121121112121222112221121122111211122112222222111122121111111111111111111", "positions_angstrom": [[9.71, 6.067, 10.753], [9.868, 0.966, 14.567], [9.562, 9.841, 6.501], [10.117, 9.286, 11.676], [8.583, 8.67, 5.893], [8.163, 2.092, 10.169], [2.146, 1.776, 14.208], [3.155, 3.699, 8.056], [9.185, 4.072, 5.796], [4.203, 4.794, 11.309], [3.456, 1.001, 9.45], [9.589, 8.831, 9.188], [0.277, 8.693, 10.268], [2.905, 9.26, 7.789], [3.917, 9.132, 10.408], [5.645, 2.616, 10.106], [2.99, 9.912, 9.312], [1.441, 1.63, 7.492], [7.373, 2.01, 5.976], [2.531, 6.176, 7.506], [7.741, 3.559, 6.427], [5.068, 5.57, 7.786], [2.299, 7.861, 5.565], [6.284, 1.317, 8.247], [8.539, 2.013, 11.744], [1.319, 2.88, 9.789], [0.493, 7.08, 10.438], [5.752, 5.042, 11.554], [4.331, 0.772, 11.834], [8.574, 0.166, 7.518], [8.471, 9.416, 12.03], [7.752, 3.458, 8.083], [4.142, 9.622, 11.982], [6.965, 2.468, 9.169], [4.27, 1.88, 10.626], [8.181, 8.07, 9.481], [7.122, 0.737, 6.991], [2.515, 6.272, 5.888], [0.587, 4.054, 7.512], [2.658, 9.316, 12.809], [3.626, 3.226, 11.273], [3.584, 5.482, 9.938], [2.121, 0.061, 5.588], [1.067, 1.28, 5.923], [1.922, 5.385, 13.096], [4.037, 5.784, 5.412], [10.129, 0.573, 5.588], [1.48, 9.688, 9.925], [3.575, 5.255, 8.34], [0.416, 9.106, 7.013], [9.89, 4.517, 10.314], [7.108, 8.424, 6.592], [10.224, 2.193, 11.734], [5.492, 5.781, 6.225], [1.964, 9.177, 6.463], [8.259, 8.667, 13.417], [5.312, 8.987, 12.79], [1.657, 3.068, 8.228], [7.347, 8.009, 8.151], [0.436, 3.487, 10.98], [7.596, 8.845, 10.78], [6.373, 9.893, 6.432], [3.466, 5.474, 12.62], [1.186, 4.402, 12.049], [2.098, 8.188, 13.949], [0.985, 2.749, 5.214], [1.237, 5.369, 5.34], [8.466, 6.529, 9.828], [6.233, 7.219, 5.959], [6.572, 4.59, 5.899], [0.334, 4.105, 5.911], [8.228, 0.498, 12.2], [3.507, 10.123, 19.537], [1.82, 8.617, 21.607], [0.057, 3.684, 23.422], [3.569, 7.504, 21.894], [5.314, 6.097, 21.408], [7.182, 9.928, 19.074], [3.509, 1.994, 19.808], [7.073, 0.877, 23.359], [3.49, 8.836, 18.067], [3.565, 3.688, 23.42], [0.063, 0.875, 23.365], [3.562, 2.253, 21.895], [7.586, 2.99, 15.98], [0.069, 7.501, 21.9], [8.811, 6.327, 19.27], [7.061, 3.686, 23.418], [7.036, 7.152, 19.765], [8.486, 9.759, 16.616], [8.686, 5.917, 14.944], [6.206, 5.237, 17.681], [8.811, 4.836, 22.995], [0.741, 8.852, 14.605], [5.393, 0.751, 19.173], [1.807, 0.84, 21.41], [8.716, 0.643, 19.368], [6.181, 4.82, 14.919], [8.427, 1.143, 15.794], [1.811, 4.836, 22.995], [1.754, 0.72, 19.176], [5.313, 3.368, 21.6], [7.799, 4.903, 16.355], [3.561, 6.127, 23.361], [0.059, 2.25, 21.893], [3.575, 8.936, 23.422], [6.959, 8.682, 17.335], [0.069, 7.102, 19.738], [5.314, 4.837, 22.989], [7.068, 8.936, 23.42], [5.319, 8.62, 21.598], [5.284, 6.213, 19.223], [8.887, 4.65, 18.233], [8.812, 6.096, 21.414], [1.931, 6.232, 19.302], [3.69, 5.086, 19.413], [8.822, 10.089, 22.991], [8.822, 8.618, 21.607], [-0.147, 3.455, 16.091], [0.087, 2.078, 19.776], [8.613, 7.382, 17.63], [0.074, 8.933, 23.427], [-0.036, 10.044, 19.093], [1.745, 3.101, 15.512], [-0.128, 3.23, 18.03], [7.064, 2.252, 21.889], [5.322, 10.086, 22.99], [1.986, 10.049, 17.469], [5.199, 2.009, 17.634], [5.316, 0.844, 21.408], [7.06, 6.129, 23.367], [7.069, 7.503, 21.894], [3.565, 0.877, 23.364], [1.81, 3.364, 21.61], [8.817, 0.843, 21.404], [1.805, 6.092, 21.412], [1.694, 4.83, 14.559], [1.688, 2.162, 17.563], [3.595, 7.512, 19.775], [4.9, 7.369, 17.649], [0.063, 6.125, 23.372], [1.82, 10.086, 22.996], [7.063, 1.891, 19.811], [8.811, 3.371, 21.602], [5.209, 9.846, 17.595], [7.895, 3.104, 12.679], [3.63, 3.769, 16.0], [9.256, 6.196, 12.279], [0.146, 8.829, 17.216], [3.51, 3.382, 18.183], [3.237, 7.71, 14.932], [9.066, 1.638, 17.691], [9.683, 7.283, 13.885], [1.919, 7.429, 17.712], [7.348, 5.146, 13.03], [6.515, 9.298, 14.229], [4.742, 6.322, 15.696], [1.278, 4.618, 18.451], [6.341, 7.92, 15.598], [6.644, 0.643, 14.998], [1.351, 6.934, 13.129], [5.5, 2.524, 15.503], [0.833, 0.431, 13.226]]}, "run_times": ["melt and quench of 2 cells with the learned potential PET-MAD, 64 runs (163 atoms): 2,871 to 4,697 s each on 4 vCPUs (AMD EPYC).", "r²SCAN relaxation in VASP, 126 runs (163 atoms): 988 to 4,144 s each on 16 vCPUs (AMD EPYC, Intel Xeon).", "HSE06 single point in VASP, 4 runs (163 atoms): 1,244 to 1,640 s each on 16 vCPUs (AMD EPYC, Intel Xeon)."]}